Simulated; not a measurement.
{"molecule": "Pd(PF3)", "what": "How (trifluorophosphine)palladium ionises, takes up an electron and breaks into ions, in the gas", "formula": "F3PPd", "ligands": {"PF3": "trifluorophosphine"}, "about": "Each species is calculated as one molecule in vacuum, in its lowest form found. Molecules are chosen to fill series, and some have never been made.", "series": ["The ions of M(PF3), in the gas", "The ions of PdL (L neutral), in the gas", "The ions of Pd(PF3)ₙ, in the gas", "Ions by the loss of PF3 from M(PF3), in the gas", "Ions by the loss of L from PdL (L neutral), in the gas", "Ions by the loss of PF3 from Pd(PF3)ₙ, in the gas"], "method": {"program": "PySCF 2.15.1, with density fitting. Our own code converges most of its orbitals, by direct minimisation, moves the atoms, and does some of its sums in a faster order.", "structures": "Relaxed in ωB97X-D3(BJ) and def2-TZVP (def2-SVP on C and H past 12 atoms), with core potentials beyond Kr, and with diffuse s and p functions for an anion. Differences of its forces gave the harmonic vibrations. Hirshfeld's charges and spins rest on spherical, spin-restricted Hartree–Fock atoms in their ground configurations, with fractional fillings.", "search": "A neutral's shapes, conformers and spins were searched with the learned potential OrbMol-v2, and then with DFT. Each ion was relaxed in its likely spins, first in def2-SVP, from the neutral's structure, from forms that the potential proposed and, with up to 8 atoms, from stretched and bent ones. It's the lowest form that any start reached, even if its bonds changed. Other isomers weren't searched for, and may lie lower.", "energies": "Differences of single points on those structures, with all electrons and scalar relativity (X2C), in x2c-TZVPPall with diffuse s, p and d functions (on H, x2c-TZVPall with a diffuse s). Each electronic state is the lowest found in ωB97X-D3(BJ), and the other methods start from it. Open shells are unrestricted, and so is a singlet where that was found to lower it. The main method is ωB97M-V, whose VV10 term is added after convergence, and B2GP-PLYP is a double hybrid. Each species has the spin that is lowest in ωB97M-V, unless all three other functionals put another lower. PBE0, and r²SCAN more so, tend to spread a hole or an extra electron too widely, which makes such ions too stable. An anion counts only if it holds its electron, in ωB97M-V and at its own structure, since the energy of one that doesn't depends on the basis.", "CCSD(T)": "On BHandHLYP's determinant of the same state, in x2c-QZVPPall with diffuse s to f functions (on H, x2c-TZVPPall with diffuse s and p). The empty orbitals are cut to the natural ones with fillings over about 10⁻⁴, and MP2 adds the rest. The valence is correlated, with the outer core of groups 1 to 12 and the filled d shell of groups 13 and 14. It isn't extrapolated to a complete basis.", "shared_terms": "Every method's value includes the same spin–orbit shift, from two-component X2C with Boettger's screening, in a split-valence basis, with 30% exact and 70% non-collinear Slater exchange, whose spin part is scaled where a transition metal's spin would otherwise change. In tests that scaling itself lowered a state by up to 0.14 eV (2% of an ionisation energy), and which states had it isn't recorded. The shift can also miss much of a degenerate level's lowering, which matters most in small radicals of heavy metals. Adiabatic values and thresholds are for 0 K, with the same unscaled zero-point energies. Vertical ones have none. An affinity is positive where the anion lies below the neutral.", "neutrals_whose_search_was_refined_in_PBE0-D3(BJ)_in_dft": ["Pd(PF3)", "PF3"]}, "checks_against_measurements": ["On 24 measured vertical ionisation energies of transition metals' compounds (d⁰ and d¹⁰ halides and oxides, metallocenes and two carbonyls), ωB97M-V is off by a mean of 0.22 eV (2.3%), which passes the limit of 5% that was set beforehand, as do its trends. It had no case like this one, so this counts as unchecked.", "On 23 measured adiabatic ionisation energies of transition metals' compounds (small oxides, carbonyls, Cp compounds and three monofluorides), ωB97M-V is off by a mean of 0.22 eV (2.9%), which passes the limit of 5% that was set beforehand, as do its trends. It had no case like this one, so this counts as unchecked.", "On 36 measured adiabatic electron affinities of transition metals' compounds (mostly oxides and carbonyls, with only two halides), ωB97M-V is off by a mean of 0.20 eV (9.8%), which passes the limit of 12% that was set beforehand, as do its trends. It had no case like this one, so this counts as unchecked.", "On 14 measured vertical detachment energies (two thirds of them of metal halides' closed-shell anions), ωB97M-V is off by a mean of 0.13 eV (2.7%), but that is too few to judge. It gave no value for 1 more. Its mean signed error is -2.0%, and its largest is 0.22 eV. Its differences between related molecules are 17% off, and 5 of the 5 that are clearly not zero have the right sign. The other methods' mean errors are PBE0-D3(BJ) 11.1% on 14, r²SCAN-D4 15.0% on 14, B2GP-PLYP-D3(BJ) 5.4% on 14, CCSD(T) 1.2% on 14.", "On 16 measured thresholds of dissociative ionisation (of halomethanes, three hydrides and three carbonyls), ωB97M-V is off by a mean of 0.25 eV (2.1%), which passes the limit of 3% that was set beforehand, as do its trends. It had no case like this one, so this counts as unchecked.", "Vertical affinities and the other thresholds have no check of their own."], "check_of_the_search": "120 of these molecules, of up to 25 atoms, were drawn at random and calculated again from other starts, with twice the search. Of 63 main-group ones, 59 kept their ionisation energies and adiabatic affinity within 0.05 eV (about 0.5% of an ionisation energy), and in 1 a value changed by over 0.2 eV or only one search found the ion. Of 57 with a transition metal, 54 kept their ionisation energies and adiabatic affinity within 0.05 eV (about 0.5% of an ionisation energy), and in none a value changed by over 0.2 eV or only one search found the ion.", "check_in_a_second_code": "Psi4 1.11 repeated ωB97M-V's single points for 56 small molecules drawn at random, from its own first guess and with no search for the electronic state. Of 99 adiabatic ionisation energies and affinities, 88 agree within 0.02 eV (about 0.2% of an ionisation energy, or 1% of an affinity), and 9 differ by over 0.1 eV. In 8 of those Psi4's total energies are the higher, as they would be if it stopped in a higher state. The median difference is 0.3 meV. ", "doubts": ["Some of these results are doubtful; see the notes after them."], "ionisation": {"vertical_ionisation_energy": {"eV": {"ωB97M-V": 8.76, "PBE0-D3(BJ)": 8.77, "r²SCAN-D4": 8.8, "B2GP-PLYP-D3(BJ)": 9.02, "CCSD(T)": 8.94}, "agreement": "They agree on its sign, and span 0.26 eV (3% of ωB97M-V's).", "of_which_eV": {"spin–orbit": -0.01}}, "adiabatic_ionisation_energy": {"eV": {"ωB97M-V": 8.4, "PBE0-D3(BJ)": 8.43, "r²SCAN-D4": 8.54, "B2GP-PLYP-D3(BJ)": 8.67, "CCSD(T)": 8.58}, "agreement": "They agree on its sign, and span 0.27 eV (3% of ωB97M-V's).", "of_which_eV": {"zero-point": 0.02, "spin–orbit": -0.02}}, "the_ion's_relaxation_from_the_neutral's_structure_in_ωB97M-V_eV": -0.37, "the_orbital_that_is_emptied_in_ωB97M-V": {"percent_on": {"Pd 4d": 64, "P 3s": 11, "P 3p": 9, "Pd 5s": 7, "F 2p": 4, "beyond the free atoms' filled and partly filled shells": 4}, "rms_radius_Å": 1.4, "without_that_electron_it_is_a": "doublet"}}, "attachment": {"vertical_electron_affinity": {"eV": {"ωB97M-V": 0.4, "PBE0-D3(BJ)": 0.61, "r²SCAN-D4": 0.73, "B2GP-PLYP-D3(BJ)": 0.61, "CCSD(T)": 0.66}, "agreement": "They agree on its sign, and span 0.33 eV (82% of ωB97M-V's).", "of_which_eV": {"spin–orbit": 0.01}}, "adiabatic_electron_affinity": {"eV": {"ωB97M-V": 0.52, "PBE0-D3(BJ)": 0.72, "r²SCAN-D4": 0.87, "B2GP-PLYP-D3(BJ)": 0.73, "CCSD(T)": 0.76}, "agreement": "They agree on its sign, and span 0.35 eV (67% of ωB97M-V's).", "of_which_eV": {"zero-point": 0.02, "spin–orbit": 0.01}}, "anion's_vertical_detachment_energy": {"eV": {"ωB97M-V": 0.6, "PBE0-D3(BJ)": 0.8, "r²SCAN-D4": 0.92, "B2GP-PLYP-D3(BJ)": 0.81, "CCSD(T)": 0.86}, "agreement": "They agree on its sign, and span 0.32 eV (53% of ωB97M-V's).", "of_which_eV": {"spin–orbit": 0.01}}, "the_ion's_relaxation_from_the_neutral's_structure_in_ωB97M-V_eV": -0.09, "the_extra_electron's_orbital_in_the_relaxed_anion_in_ωB97M-V": {"percent_on": {"Pd 5s": 52, "P 3s": 7, "beyond the free atoms' filled and partly filled shells": 37}, "rms_radius_Å": 2.6, "without_that_electron_it_is_a": "singlet"}}, "breaking": {"a_threshold_is": "The least energy that an electron has to bring, for two parts at rest in their lowest forms. An ion can appear later than that, since no barrier or rate of breaking is calculated, and attachment happens only at the molecule's resonances, which aren't calculated either. A negative threshold means that the step gives out energy. To break a bond into neutrals or an ion pair, an electron usually has to excite the molecule first, which can take several eV more than the energy given. Only the breaks that are listed were calculated, and another, such as one within a ligand or the loss of H2 or HX, may need less.", "breaks": [{"parts": [{"species": "Pd", "name": "palladium atom", "spins": {"Pd": "singlet", "Pd⁺": "doublet", "Pd⁻": "doublet"}, "in_ωB97M-V_eV": {"adiabatic ionisation energy": 8.28, "adiabatic electron affinity": 0.2}}, {"species": "PF3", "name": "phosphorus trifluoride", "spins": {"PF3": "singlet", "PF3⁺": "doublet", "PF3⁻": "doublet"}, "in_ωB97M-V_eV": {"adiabatic ionisation energy": 11.4, "adiabatic electron affinity": -0.36}}], "thresholds": [{"bond dissociation energy at 0 K": "Pd(PF3) → Pd + PF3", "eV": {"ωB97M-V": 1.7, "PBE0-D3(BJ)": 2.04, "r²SCAN-D4": 2.44, "B2GP-PLYP-D3(BJ)": 2.11, "CCSD(T)": 2.07}, "agreement": "They agree on its sign, and span 0.74 eV (44% of ωB97M-V's).", "of_which_eV": {"zero-point": -0.04, "spin–orbit": 0.01}}, {"dissociative ionisation": "e⁻ + Pd(PF3) → Pd⁺ + PF3 + 2 e⁻", "eV": {"ωB97M-V": 9.98, "PBE0-D3(BJ)": 10.32, "r²SCAN-D4": 10.77, "B2GP-PLYP-D3(BJ)": 10.43, "CCSD(T)": 10.29}, "agreement": "They agree on its sign, and span 0.79 eV (8% of ωB97M-V's).", "of_which_eV": {"zero-point": -0.04, "spin–orbit": -0.15}, "dissociation_energy_of_Pd(PF3)⁺_into_these_in_ωB97M-V_eV": 1.59}, {"dissociative ionisation": "e⁻ + Pd(PF3) → Pd + PF3⁺ + 2 e⁻", "eV": {"ωB97M-V": 13.1, "PBE0-D3(BJ)": 13.22, "r²SCAN-D4": 13.47, "B2GP-PLYP-D3(BJ)": 13.36, "CCSD(T)": 13.4}, "agreement": "They agree on its sign, and span 0.37 eV (3% of ωB97M-V's).", "of_which_eV": {"zero-point": -0.01, "spin–orbit": 0.01}, "dissociation_energy_of_Pd(PF3)⁺_into_these_in_ωB97M-V_eV": 4.7}, {"dissociative attachment": "e⁻ + Pd(PF3) → Pd⁻ + PF3", "eV": {"ωB97M-V": 1.5, "PBE0-D3(BJ)": 1.47, "r²SCAN-D4": 1.67, "B2GP-PLYP-D3(BJ)": 1.66, "CCSD(T)": 1.52}, "agreement": "They agree on its sign, and span 0.20 eV (13% of ωB97M-V's).", "of_which_eV": {"zero-point": -0.04, "spin–orbit": 0.0}, "dissociation_energy_of_Pd(PF3)⁻_into_these_in_ωB97M-V_eV": 2.02}, {"dissociative attachment": "e⁻ + Pd(PF3) → Pd + PF3⁻", "eV": {"ωB97M-V": 2.06, "PBE0-D3(BJ)": 2.25, "r²SCAN-D4": 2.61, "B2GP-PLYP-D3(BJ)": 2.45, "CCSD(T)": 2.51}, "agreement": "They agree on its sign, and span 0.55 eV (27% of ωB97M-V's).", "of_which_eV": {"zero-point": -0.12, "spin–orbit": 0.01}, "dissociation_energy_of_Pd(PF3)⁻_into_these_in_ωB97M-V_eV": 2.58}, {"ion pair": "e⁻ + Pd(PF3) → Pd⁺ + PF3⁻ + e⁻", "eV": {"ωB97M-V": 10.35, "PBE0-D3(BJ)": 10.53, "r²SCAN-D4": 10.94, "B2GP-PLYP-D3(BJ)": 10.77, "CCSD(T)": 10.74}, "agreement": "They agree on its sign, and span 0.59 eV (6% of ωB97M-V's).", "of_which_eV": {"zero-point": -0.12, "spin–orbit": -0.15}}]}], "notes": ["In ωB97M-V the lowest dissociative ionisation here is e⁻ + Pd(PF3) → Pd⁺ + PF3 + 2 e⁻, at 9.98 eV. It's the lowest in the other methods too.", "In ωB97M-V the lowest dissociative attachment here is e⁻ + Pd(PF3) → Pd⁻ + PF3, at 1.50 eV. It's the lowest in the other methods too."]}, "structures": [{"species": "Pd(PF3)", "spin": "singlet", "in_ωB97X-D3(BJ)": {"parts": [{"part": "Pd", "count": 1, "Hirshfeld_charge_e": 0.17}, {"part": "PF3", "count": 1, "distances_Å": {"Pd–P": 2.113}, "Hirshfeld_charge_e": -0.17}], "zero_point_energy_eV": 0.277, "harmonic_wavenumbers_cm⁻¹": "156 158 277 358 360 528 869 870 898", "atoms_Å": "Pd 0.000 0.000 0.000; F -2.783 1.480 0.576; P -2.089 0.273 -0.155; F -3.069 -0.848 0.349; F -2.752 0.493 -1.563"}}, {"species": "Pd(PF3)⁺", "spin": "doublet", "⟨S²⟩_in_ωB97M-V": 0.75, "starts_relaxed": {"by the learned potential": 14, "by DFT": 3}, "in_ωB97X-D3(BJ)": {"parts": [{"part": "Pd", "count": 1, "Hirshfeld_charge_e": 0.7, "Hirshfeld_spin": 0.85}, {"part": "PF3", "count": 1, "distances_Å": {"Pd–P": 2.245}, "Hirshfeld_charge_e": 0.3, "Hirshfeld_spin": 0.15}], "zero_point_energy_eV": 0.295, "harmonic_wavenumbers_cm⁻¹": "150 153 212 360 361 519 961 1018 1019", "atoms_Å": "Pd 0.000 0.000 0.000; F -2.773 1.491 0.621; P -2.221 0.292 -0.148; F -3.068 -0.871 0.368; F -2.758 0.509 -1.562"}}, {"species": "Pd(PF3)⁻", "spin": "doublet", "⟨S²⟩_in_ωB97M-V": 0.75, "starts_relaxed": {"by the learned potential": 10, "by DFT": 3}, "in_ωB97X-D3(BJ)": {"parts": [{"part": "Pd", "count": 1, "Hirshfeld_charge_e": -0.32, "Hirshfeld_spin": 0.72}, {"part": "PF3", "count": 1, "distances_Å": {"Pd–P": 2.08}, "Hirshfeld_charge_e": -0.68, "Hirshfeld_spin": 0.28}], "zero_point_energy_eV": 0.255, "harmonic_wavenumbers_cm⁻¹": "126 126 293 347 348 523 766 766 819", "atoms_Å": "Pd 0.000 0.000 0.000; F -1.744 -2.312 -1.446; P -0.437 -1.381 -1.492; F -0.660 -0.949 -3.023; F 0.552 -2.592 -1.861"}}], "notes_on_the_results": {"doubts": ["ωB97M-V is 0.45 eV from CCSD(T) for e⁻ + Pd(PF3) → Pd + PF3⁻ (and over 0.35 eV for 2 more thresholds), so the main value is unsure."]}, "run_times": ["ωB97X-D3(BJ) relaxations of a neutral species, with its vibrations, and its single points in four functionals and with spin–orbit coupling, and its ions at that structure, its Hartree–Fock orbitals and its dipole in small fields, in PySCF, 3 runs (1 to 5 atoms): 61 to 307 s each on 4 vCPUs (AMD EPYC).", "CCSD(T) in a quadruple-zeta basis, in PySCF, 6 runs (5 atoms): 309 to 1,280 s each on 16 vCPUs (AMD EPYC).", "search over the ions' shapes, conformers and spins, with the learned potential OrbMol-v2, 2 runs (4 to 5 atoms): 15 to 19 s each on 4 vCPUs (AMD EPYC).", "ωB97X-D3(BJ) relaxations of a cation, with its vibrations, and its single points in four functionals and with spin–orbit coupling, in PySCF, 3 runs (1 to 5 atoms): 54 to 306 s each on 4 vCPUs (AMD EPYC).", "ωB97X-D3(BJ) relaxations of an anion, with its vibrations, and its single points in four functionals and with spin–orbit coupling, in PySCF, 3 runs (1 to 5 atoms): 40 to 480 s each on 4 vCPUs (AMD EPYC).", "CCSD(T) in a quadruple-zeta basis, in PySCF, 3 runs (1 atoms): 18 to 28 s each on 4 vCPUs (AMD EPYC).", "CCSD(T) in a quadruple-zeta basis, in PySCF, 3 runs (4 atoms): 95 to 229 s each on 8 vCPUs (AMD EPYC)."]}